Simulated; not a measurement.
{"formula": "Ba3Co2RuO9", "space_group": "Cm", "property": "surface energy and band edges", "of": {"face": "(1 0 0)", "terminations": ["Ba, with O at 0.09 Å and Co at 0.88 Å beneath it as cut", "2 O, with Ba at 0.27 Å beneath it as cut"]}, "method": {"name": "r²SCAN+U (U = 2.3 eV on Co) on a slab", "program": "dft"}, "notes": ["The cut breaks 31.6 Ba–O (2.80 to 3.12 Å) and 4.5 Co–O (1.96 Å) bonds per nm², for the two new faces together.", "The slab's two sides differ, so its energy and stress are their means, and any pair of numbers is in the order of the terminations.", "With a U, the d or f electrons at a face may have several states, and no other was sought.", "The slab is bare and stoichiometric. A learned potential (PET-OMat) chose its cut.", "The remaining notes are on the crystal's structure and ground state.", "r²SCAN+U can choose the wrong magnetic order, or give one to a crystal that really has none.", "With a U, an order of the d orbitals can distort a crystal far more than it really does."], "caution": "Some of these results are doubtful; see the notes after them.", "structure": {"cell": {"a": 9.864, "b": 5.681, "c": 7.787, "beta": 114.71}, "sites": [["Ba", "2a", 0, 0, 0], ["Ba", "2a", 0.2104, 0, 0.6295], ["Ba", "2a", 0.4349, 0, 0.2996], ["Co", "2a", 0.7212, 0, 0.1603], ["Co", "2a", 0.8366, 0, 0.5038], ["Ru", "2a", 0.5985, 0, 0.7969], ["O", "2a", 0.5134, 0, 0.9864], ["O", "2a", 0.7202, 0, 0.6573], ["O", "2a", 0.9253, 0, 0.3304], ["O", "4b", 0.2055, 0.2819, 0.3276], ["O", "4b", 0.2375, 0.279, 0.9891], ["O", "4b", 0.4702, 0.2518, 0.6581]], "relaxed_in": "r²SCAN+U (U = 2.3 eV on Co)", "starting_structure": "a guess, made by putting other elements into another crystal's structure, and relaxing or resizing it with learned potentials", "slab": {"atoms": 150, "thickness_A": 22.4, "surface_cell": {"a": 7.79, "b": 11.36, "gamma": 90.0}}}, "values": {"mean_surface_energy_J_per_m2": null, "ionisation_energy_eV": null, "electron_affinity_eV": null}, "ground_state": {"method": "r²SCAN+U", "program": "dft", "energy_above_hull_meV_per_atom": 10, "magnetic_order": "antiferromagnetic"}, "notes_on_the_results": {"notes": ["As cut, the slab has an electric field inside, from a polar cut or from charge that passes between its sides, and it wasn't relaxed. Another termination of this face needn't have one. Such a field tilts a slab's levels, and makes its energy depend on its thickness. So its figures are unreliable, and none is given as a value.", "The remaining notes are on the crystal's structure and ground state.", "The crystal's structure is within 0.1 Å of space group R3m.", "The crystal's relaxation began in space group R3m with 15 atoms in the primitive cell, and didn't keep that symmetry.", "Against the structure on which the magnetic orders were first compared, the lowest one's relaxation shifts atoms by up to 0.06 Å.", "The crystal has moments on Ru, which has no U, and in our tests on such compounds the gap in r²SCAN+U was typically a third of HSE06's.", "The ground state leaves out spin–orbit coupling, which is strong on Ru, and can change or remove the moments, and with them the order and any gap."], "on_the_method": {"known_error": "None applies, since it gives no value."}}, "run_times": {"this_property": ["The learned potential PET-OMat, first guess at the structure, which DFT may not use (30 atoms): 12 s on 4 vCPUs (AMD EPYC).", "The learned potential PET-OMat, screening and relaxations of candidate slabs, 5 runs: from 70 s (at most 96 atoms, 1 face) to 4.5 min (at most 96 atoms, 9 faces) on 16 vCPUs, summing to 13 min.", "r²SCAN+U single point, 7 runs (spin-polarised): from 25 s (30 atoms, 36 k-points) to 32 min (150 atoms, 6 k-points, cell with vacuum) on 16 vCPUs (AMD EPYC), summing to 51 min.", "r²SCAN+U single point, 3 runs (150 atoms, spin-polarised, cell with vacuum): from 11 min (6 k-points) to 75 min (35 k-points) on 32 vCPUs (AMD EPYC), summing to 2.5 h.", "r²SCAN+U single point, with its SCF unconverged, 3 runs (90 atoms, 12 k-points, spin-polarised, cell with vacuum): 73 min to 2.0 h each on 16 vCPUs (AMD EPYC), summing to 4.9 h.", "r²SCAN+U single point, unfinished (90 atoms, 12 k-points, spin-polarised, cell with vacuum): 5.0 h on 32 vCPUs (AMD EPYC).", "r²SCAN+U single point, out of memory (90 atoms, 12 k-points, spin-polarised, cell with vacuum): 10 s on 32 vCPUs (AMD EPYC).", "r²SCAN+U single point with band energies (30 atoms, 24 k-points, bands at 1 k-point, spin-polarised): 24 s on 16 vCPUs (AMD EPYC).", "HSE06 single point with band energies (30 atoms, 24 k-points, bands at 4 k-points, spin-polarised): 4.0 min on 16 vCPUs (AMD EPYC).", "Together these used 337 vCPU-hours.", "These runs were for 5 cuts of its faces together."]}}